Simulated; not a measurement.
{"formula": "ScPt5Sb", "space_group": "P4/mmm", "property": "band gap", "method": {"name": "HSE06, without phonons or spin–orbit coupling, but for the values that name the coupling", "program": "dft", "known_error": "In our tests HSE06 closed several narrow gaps, of up to 0.3 eV, and an optical one of 0.75 eV. A zero can also be false where the real crystal has a lower symmetry."}, "values": {"band_gap_eV": 0.0, "band_gap_with_spin_orbit_eV": 0.0}, "structure": {"cell": {"a": 4.025, "c": 7.475}, "sites": [["Sc", "1a", 0, 0, 0], ["Pt", "1c", 0.5, 0.5, 0], ["Pt", "4i", 0, 0.5, 0.2618], ["Sb", "1d", 0.5, 0.5, 0.5]], "relaxed_in": "r²SCAN", "starting_structure": "a guess, made by putting other elements into another crystal's structure, and relaxing or resizing it with learned potentials"}, "ground_state": {"method": "r²SCAN", "program": "dft", "energy_above_hull_meV_per_atom": 0, "band_gap_eV": 0.0, "band_gap_with_spin_orbit_eV": 0.0, "magnetic_order": "none"}, "notes_on_the_results": {"notes": ["When HSE06 is made self-consistent with spin–orbit coupling, there is still no gap."]}, "run_times": {"this_property": ["HSE06 single point with band energies (7 atoms, 128 k-points, bands at 6 k-points): 1.7 min on 16 vCPUs (AMD EPYC).", "r²SCAN+SOC single point with band energies (7 atoms, 216 k-points, with a search for the band edges over many further k-points): 10 s on 16 vCPUs (AMD EPYC).", "HSE06+SOC single point with band energies (7 atoms, 128 k-points, bands at 2 k-points): 4.3 min on 16 vCPUs (AMD EPYC).", "Together these used 99 vCPU-minutes."]}}